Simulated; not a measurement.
{"formula": "Cs3Zr2I9", "space_group": "P6_3/mmc", "property": "effective masses", "method": {"name": "r²SCAN+rVV10 without spin–orbit coupling or phonons, as the bare bands' conductivity masses, averaged over each edge's carriers at 300 K", "program": "The DFT code and BoltzTraP2 26.3.1"}, "notes": ["A carrier's mass is the harmonic mean over directions.", "The distance to the next band is the least at one k-point, among the states within 0.1 eV of the edge.", "Spin–orbit coupling on its heavy atoms can change the masses markedly.", "Spin–orbit coupling splits a degenerate valence top, and can make the holes' density-of-states mass lighter.", "Coordinates of k are in the reciprocal axes of the conventional cell."], "caution": "Some of these results are doubtful; see the notes after them.", "structure": {"cell": {"a": 8.29, "c": 19.889}, "sites": [["Cs", "2b", 0, 0, 0.25], ["Cs", "4f", "1/3", "2/3", 0.0703], ["Zr", "4f", "1/3", "2/3", 0.6706], ["I", "6h", 0.4937, 0.9874, 0.25], ["I", "12k", 0.1677, 0.3354, 0.5884]], "relaxed_in": "r²SCAN+rVV10", "starting_structure": "a measured one from the Crystallography Open Database"}, "values": {"electron_mass_mₑ": 2.1, "electron_masses_by_direction_mₑ": {"in the ab plane": 1.7, "along c": 4.3}, "electron_density_of_states_mass_mₑ": 2.9, "effective_density_of_conduction_states_at_300_K_per_cm3": 1.2e+20, "conduction_bottom_at": "Γ", "distance_to_the_next_conduction_band_eV": 0.0, "hole_mass_mₑ": 3.4, "hole_masses_by_direction_mₑ": {"in the ab plane": 2.5, "along c": 14}, "hole_density_of_states_mass_mₑ": 6.2, "effective_density_of_valence_states_at_300_K_per_cm3": 3.9e+20, "valence_top_at": "near k = (0.33, 0.29, 0)", "distance_to_the_next_valence_band_eV": 0.0}, "ground_state": {"method": "r²SCAN+rVV10", "program": "dft", "energy_above_hull_meV_per_atom": 0, "magnetic_order": "none"}, "notes_on_the_results": {"notes": ["Two bands meet at the conduction bottom, to within 5 meV.", "Two bands meet at the valence top, to within 5 meV.", "The gap of these bands, 0.57 eV, is well under HSE06's with spin–orbit coupling, 1.12, so their edges may be other states than the real ones, or have other shapes.", "The remaining notes are on the crystal's structure and ground state.", "At its size, the gap in r²SCAN+rVV10 is typically 20 to 40% too narrow, by our tests, and can be under half the real one."], "on_the_method": {"known_error": "We have no test on bands as narrow as its holes', whose masses depend strongly on the functional, and whose real carriers often hop as small polarons."}}, "run_times": {"this_property": ["r²SCAN+rVV10 single point with band energies, 6 runs (28 atoms, 32 k-points): from 12 s (bands at 1 k-point) to 3.1 min (bands at 320 k-points) on 16 vCPUs (AMD EPYC), summing to 7.2 min.", "BoltzTraP2, band interpolation and Boltzmann transport (28 atoms, 6 bands, 53 irreducible k-points): 2 s on 4 vCPUs (AMD EPYC).", "Together these used 1.9 vCPU-hours."]}}